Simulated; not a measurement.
{"reaction": "SeClBr → SeCl + Br", "what": "Loss of Br from bromochloroselenium as a radical, in the gas", "about": "Each species is calculated as one uncharged molecule in vacuum, in its lowest form found, whatever its form in a real solid, liquid or vapour. Molecules are chosen to fill series, and some have never been made.", "series": ["Loss of Br from MClBr as a radical, in the gas", "Loss of X from SeClX as a radical, in the gas", "Loss of Br from SeBrZ as a radical, in the gas"], "method": {"program": "The DFT code, in Gaussian basis sets, with all electrons and scalar relativity (X2C).", "structures": "Shapes, conformers and spins were searched with the learned potential OrbMol-v2. The lowest few of each spin were then relaxed in PBE0-D3(BJ), which also gave the harmonic vibrations. That used x2c-TZVPPall on C and H, and the energies' basis on other atoms.", "energies": "Single points on those structures, each with a search for lower electronic states, in x2c-TZVPPall (quadruple zeta from K on) with added diffuse functions, and with no counterpoise correction. Open shells are unrestricted, and so is a singlet where that lowers it. Each species has the spin that is lowest in ωB97M-V, which is the main method. ωB97M(2) is a double hybrid.", "CCSD(T)": "On restricted Hartree–Fock orbitals, in x2c-TZVPPall, plus MP2's change on going to x2c-QZVPPall with added diffuse functions. Hf to Hg instead have cc-pwCVTZ-PP and cc-pwCVQZ-PP, with core potentials. The valence is correlated, with any shells just under it, and the rest is frozen. It isn't extrapolated to a complete basis.", "thermal_terms": "An ideal gas at 1 bar, of rigid rotors with PBE0-D3(BJ)'s unscaled harmonic vibrations. The entropy of modes under about 100 cm⁻¹ is damped by Grimme's formula. Only one conformer counts, so entropies and free energies of floppy molecules are rough. All the methods share these terms, and the spin–orbit shift.", "charges_and_bond_orders": "Intrinsic charges and spin populations come from the DFT code's own form of intrinsic atomic orbitals, and bond orders are Wiberg–Mayer indices in similar orbitals.", "spin_orbit_coupling": "Only degenerate radicals' first-order lowering is counted, from their PBE0 orbitals, or for a free atom from the DFT code's built-in PBE atom."}, "check_against_measurements": "On 36 measured main-group bond enthalpies (nearly all to H, halogens or alkyls, and none of them to Ga or In), ωB97M-V is off by a mean of 10 kJ/mol (3.1%), and passes the marks that were set beforehand. Its changes between like molecules are 18% off, and 40 of the 40 clear ones have the right sign. The other methods' mean errors are PBE0-D3(BJ) 4.7% on 39, r²SCAN-D4 5.4% on 39, ωB97M(2) 3.3%, CCSD(T) 3.3% on 38. Cases that the two ωB97M functionals were probably fitted to don't count for those.", "check_of_the_search": "Of 139 random reactions that were searched again, with 2.5 times the effort and other random starts, 0 of 263 species and 2 of 32 saddles came out over 4 kJ/mol lower. The largest fall in a barrier was 41 kJ/mol (13%). The reaction enthalpies moved by a mean of 0.1 kJ/mol (0.04%). That leaves out 1 whose repeat hadn't ended.", "products_less_reactants": {"enthalpy_at_298_K_kJ_per_mol": {"ωB97M-V": 188.1, "PBE0-D3(BJ)": 204.6, "r²SCAN-D4": 205.3, "ωB97M(2)": 198.9, "CCSD(T)": 194.0}, "agreement": "The 5 values agree on its sign. They span 17 kJ/mol, or 9% of ωB97M-V's.", "its_parts_kJ_per_mol": {"ωB97M-V electronic energy": 214.4, "spin–orbit shift": -25.9, "PBE0-D3(BJ) zero-point energy": -2.4, "heating to 298 K": 2.0}, "PBE0-D3(BJ)_entropy_at_298_K_J_per_mol_K": 109, "ωB97M-V_Gibbs_energy_at_1_bar_kJ_per_mol": {"298 K": 156, "500 K": 134, "700 K": 111}, "D3(BJ)_dispersion's_part_of_PBE0's_value_kJ_per_mol": 5.6}, "the_broken_bond_in_PBE0-D3(BJ)": {"ligand": "Br", "distances_Å": {"Se–Br": 2.297}, "bond_order": 0.99, "relaxed_force_constant_N_per_m": 222, "ligand's_intrinsic_charge_e": -0.11, "ligand's_Bader_charge_e": -0.18, "electronic_energy_to_part_the_unrelaxed_fragments_kJ_per_mol": 231, "their_relaxation_afterwards_kJ_per_mol": {"the rest": -1, "the ligand": 0}}, "ceilings_on_the_rate": {"method": "A rough ceiling, as no path was searched: the equilibrium constant, times the rate at which the two products would rejoin if every collision of hard spheres 5 Å across did so, and at most kT/h. A barrier to rejoining, a change of spin or the need to line up makes the real rate lower, perhaps by powers of ten. It's the forward rate alone, in the high-pressure limit, so a small molecule at a reactor's pressure can be far slower, and a surface far faster. The rates aren't checked against measurements, and an error of 10 kJ/mol changes one 8-fold at 300 °C. The methods share their entropies, whose error can be tenfold too, and isn't in the spread.", "200 °C": {"log10_of_the_rate_per_s": {"ωB97M-V": -5.3, "PBE0-D3(BJ)": -7.1, "r²SCAN-D4": -7.2, "ωB97M(2)": -6.5, "CCSD(T)": -6.0}, "spread_across_methods_in_powers_of_ten": 1.9, "in_ωB97M-V": {"set_by": "the products' parting", "ΔH_kJ_per_mol": 188, "log10_of_the_prefactor_of_exp(−ΔH/RT)_per_s": 15.5}}, "300 °C": {"log10_of_the_rate_per_s": {"ωB97M-V": -1.7, "PBE0-D3(BJ)": -3.2, "r²SCAN-D4": -3.3, "ωB97M(2)": -2.7, "CCSD(T)": -2.3}, "spread_across_methods_in_powers_of_ten": 1.6, "in_ωB97M-V": {"set_by": "the products' parting", "ΔH_kJ_per_mol": 189, "log10_of_the_prefactor_of_exp(−ΔH/RT)_per_s": 15.5}}, "400 °C": {"log10_of_the_rate_per_s": {"ωB97M-V": 0.8, "PBE0-D3(BJ)": -0.5, "r²SCAN-D4": -0.5, "ωB97M(2)": 0.0, "CCSD(T)": 0.3}, "spread_across_methods_in_powers_of_ten": 1.3, "in_ωB97M-V": {"set_by": "the products' parting", "ΔH_kJ_per_mol": 189, "log10_of_the_prefactor_of_exp(−ΔH/RT)_per_s": 15.5}}}, "species": [{"species": "SeClBr", "name": "bromochloroselenium", "formula": "BrClSe", "spin": "singlet", "starts_relaxed": {"by the learned potential": 8, "by DFT, until clearly higher": 3}, "in_PBE0-D3(BJ)": {"bonds_to_the_centre": [{"ligand": "Cl", "count": 1, "distances_Å": {"Se–Cl": 2.148}, "bond_order": 0.95, "relaxed_force_constant_N_per_m": 254, "ligand's_intrinsic_charge_e": -0.19}, {"ligand": "Br", "count": 1, "distances_Å": {"Se–Br": 2.297}, "bond_order": 0.99, "relaxed_force_constant_N_per_m": 222, "ligand's_intrinsic_charge_e": -0.11}], "angles_degrees": {"Br–Se–Cl": [102]}, "centre's_charge_e": {"intrinsic": 0.3, "Bader": 0.51}, "dipole_moment_D": 0.9, "highest_filled_level_eV": -6.92, "orbital_gap_eV": 4.02, "zero_point_energy_kJ_per_mol": 5.2, "entropy_at_298_K_J_per_mol_K": 312, "strongest_harmonic_infrared_bands_[cm⁻¹,km/mol]": [[310, 16], [422, 31]], "atoms_Å": "Se 0.000 0.000 0.000; Cl 1.139 -1.678 0.709; Br -2.110 -0.488 0.765"}}, {"species": "SeCl", "name": "selenium monochloride", "formula": "ClSe", "spin": "doublet", "⟨S²⟩_in_ωB97M-V": 0.753, "starts_relaxed": {"by the learned potential": 8, "by DFT, until clearly higher": 1}, "in_PBE0-D3(BJ)": {"bonds_to_the_centre": [{"ligand": "Cl", "count": 1, "distances_Å": {"Se–Cl": 2.117}, "bond_order": 1.16, "relaxed_force_constant_N_per_m": 298, "ligand's_intrinsic_charge_e": -0.13}], "centre's_charge_e": {"intrinsic": 0.13, "Bader": 0.3}, "centre's_intrinsic_spin_population": 0.89, "dipole_moment_D": 0.67, "highest_filled_level_eV": -6.81, "orbital_gap_eV": 2.36, "zero_point_energy_kJ_per_mol": 2.7, "entropy_at_298_K_J_per_mol_K": 245, "strongest_harmonic_infrared_bands_[cm⁻¹,km/mol]": [[455, 21]], "atoms_Å": "Se 0.000 0.000 0.000; Cl -0.009 -1.930 0.871"}}, {"species": "Br", "name": "bromine atom", "formula": "Br", "smiles": "[Br]", "spin": "doublet", "⟨S²⟩_in_ωB97M-V": 0.752}], "run_times": ["search over shapes, conformers and spins, with the learned potential OrbMol-v2, 2 runs (2 to 3 atoms): 10 s each on 4 vCPUs (AMD EPYC).", "PBE0-D3(BJ) relaxations and vibrations, in the DFT code, 3 runs (1 to 3 atoms): 7 to 121 s each on 4 vCPUs (AMD EPYC, Intel Xeon).", "single points in four functionals, with PBE0's charges and bond orders, in the DFT code, 3 runs (1 to 3 atoms): 12 to 69 s each on 4 vCPUs (AMD EPYC, Intel Xeon).", "CCSD(T) in a triple-zeta basis, and MP2 in a quadruple-zeta one, in the DFT code (3 atoms): 12 s on 8 vCPUs (AMD EPYC).", "CCSD(T) in a triple-zeta basis, and MP2 in a quadruple-zeta one, in the DFT code, 2 runs (1 to 2 atoms): 4 to 16 s each on 4 vCPUs (AMD EPYC).", "PBE0-D3(BJ) single points of the two unrelaxed fragments, in the DFT code (2 atoms): 9 s on 4 vCPUs (AMD EPYC)."]}